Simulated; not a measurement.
{"formula": "Li2BeI4", "space_group": "I-42m", "property": "effective masses", "method": {"name": "r²SCAN+rVV10 without spin–orbit coupling or phonons, as the bare bands' conductivity masses, averaged over each edge's carriers at 300 K", "program": "The DFT code and BoltzTraP2 26.3.1", "known_error": "In our tests against HSE06 with spin–orbit coupling, r²SCAN's mean masses were 8% off for the electrons of 12 semiconductors and 13% off for the holes of nine, which were mostly too light."}, "notes": ["A carrier's mass is the harmonic mean over directions.", "The distance to the next band is the least at one k-point, among the states within 0.1 eV of the edge.", "Spin–orbit coupling on its heavy atoms can change the masses markedly.", "Coordinates of k are in the reciprocal axes of the conventional cell.", "The remaining notes are on the crystal's structure and ground state.", "The gap of a halide in r²SCAN+rVV10 is typically 25 to 35% too narrow, by our tests.", "With spin–orbit coupling a gap in r²SCAN+rVV10 is usually too narrow, so it needn't be nearer the real one than the gap without."], "structure": {"cell": {"a": 6.329, "c": 11.492}, "sites": [["Li", "4d", 0, 0.5, 0.25], ["Be", "2a", 0, 0, 0], ["I", "8i", 0.2282, 0.2282, 0.1141]], "relaxed_in": "r²SCAN+rVV10", "starting_structure": "a calculated one, made by putting other elements into a structure from the Materials Project or the Crystallography Open Database and relaxing it with the learned potential PET-OMat"}, "values": {"electron_mass_mₑ": 0.53, "electron_masses_by_direction_mₑ": {"in the ab plane": 0.52, "along c": 0.57}, "electron_density_of_states_mass_mₑ": 0.53, "effective_density_of_conduction_states_at_300_K_per_cm3": 9.8e+18, "conduction_bottom_at": "Γ", "distance_to_the_next_conduction_band_eV": 0.35, "hole_mass_mₑ": 3.0, "hole_masses_by_direction_mₑ": {"in the ab plane": 2.8, "along c": 3.5}, "hole_density_of_states_mass_mₑ": 8.7, "effective_density_of_valence_states_at_300_K_per_cm3": 6.5e+20, "valence_top_at": "near k = (0.54, 0, 0)", "distance_to_the_next_valence_band_eV": 0.0}, "ground_state": {"method": "r²SCAN+rVV10", "program": "dft", "energy_above_hull_meV_per_atom": 12, "magnetic_order": "none"}, "notes_on_the_results": {"notes": ["The valence band comes within 0.02 eV of its top at Γ too."]}, "run_times": {"this_property": ["r²SCAN+rVV10 single point with band energies, 3 runs (7 atoms, 36 k-points): from 9 s (bands at 1 k-point) to 17 s (bands at 30 k-points) on 4 vCPUs (Intel Xeon), summing to 40 s.", "r²SCAN+rVV10 single point with band energies, 4 runs (7 atoms, 36 k-points): from 7 s (bands at 251 k-points) to 25 s (bands at 320 k-points) on 16 vCPUs (Intel Xeon), summing to 59 s.", "BoltzTraP2, band interpolation and Boltzmann transport (7 atoms, 7 bands, 451 irreducible k-points): 11 s on 4 vCPUs (AMD EPYC).", "Together these used 19 vCPU-minutes."]}}